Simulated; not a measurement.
{"formula": "ScNi2In2", "space_group": "P-3m1", "property": "electric field gradients and quadrupole couplings", "method": {"name": "r²SCAN", "program": "dft", "known_error": "In our tests on 74 crystals, 83 quadrupole couplings of various elements lay typically 10% from the measured ones, and within 25% four times in five, though small ones can be far off."}, "notes": ["The gradients are for atoms at rest. Vzz is the tensor's principal value of largest size. A coupling is the size of eQVzz/h, for the isotope's tabulated quadrupole moment Q (Stone, IAEA, INDC(NDS)-0833, 2021).", "Spin–orbit coupling is left out, which can move the gradients at and beside In. In our tests it moved some heavy elements' by next to nothing, and Bi's in Bi₂Se₃ by over half."], "caution": "Some of these results are doubtful; see the notes after them.", "values": {"sites": {"Sc": {"Vzz_1e21_V_per_m2": 6.59, "asymmetry": 0.0, "isotope": "45Sc", "quadrupole_coupling_size_MHz": 35.1, "highest_NQR_line_MHz": 7.51}, "Ni": {"Vzz_1e21_V_per_m2": null}, "In": {"Vzz_1e21_V_per_m2": -12.2, "asymmetry": 0.0, "Vzz_axis": "along c (towards a neighbouring Ni)", "isotope": "115In", "quadrupole_coupling_size_MHz": 227, "highest_NQR_line_MHz": 37.8}}}, "structure": {"cell": {"a": 4.411, "c": 5.205}, "sites": [["Sc", "1a", 0, 0, 0], ["Ni", "2d", "1/3", "2/3", 0.142], ["In", "2d", "1/3", "2/3", 0.6469]], "relaxed_in": "r²SCAN", "starting_structure": "a calculated one from the Alexandria database"}, "ground_state": {"method": "r²SCAN", "program": "dft", "energy_above_hull_meV_per_atom": 13, "magnetic_order": "none"}, "notes_on_the_results": {"notes": ["In 10²¹ V/m², Vzz comes out as +0.29 (asymmetry 0.00) at Ni. That isn't given as a value, since it changes much with the k-points.", "By Löwdin's projections, In's p orbital along the axis of Vzz holds 0.93 electrons, and the two across it 0.77 each on average. These counts move charge from anions to cations, so they compare only between sites with like neighbours, and to about 0.03 electron. In our tests an imbalance of under 0.2 electron followed the gradient poorly.", "At Sc, a coarser mesh of k-points may change the gradient by up to a quarter, or by 0.04 × 10²¹ V/m² where it is small."]}, "run_times": {"this_property": ["r²SCAN single point with electric field gradients (5 atoms, 5,808 k-points): 13 s on 16 vCPUs (AMD EPYC).", "r²SCAN single point with electric field gradients (5 atoms, 2,304 k-points): 21 s on 4 vCPUs (AMD EPYC).", "r²SCAN single point (5 atoms, 1,152 k-points): 15 s on 4 vCPUs (AMD EPYC).", "Together these used 5.9 vCPU-minutes."]}}